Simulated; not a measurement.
{"material": "amorphous Zr₀.₈Hf₀.₂O₂ on Ga₂AsSb", "family": "amorphous insulators on silicon, germanium and other cubic channels", "design": {"channel": "Ga2AsSb", "host": "Zr", "guest": "Hf", "share": 0.2, "nitrogen": 0}, "what": "one periodic stack of amorphous Zr₀.₈Hf₀.₂O₂ and Ga₂AsSb(001), with two interfaces", "formula": "Ga48Hf9Zr36As20O102Sb20", "method": "A stack is periodic, with two abrupt interfaces on Ga₂AsSb(001), and has no native oxide, interlayer, hydrogen or fixed charge. Both of the channel's faces end in Ga. The insulator has just enough extra anions to take the electrons of the faces' cut bonds. The channel is an unstrained, ordered cell of eight atoms, and not a random alloy. The insulator was melted and quenched between the faces by the learned potential PET-MAD, with every mass set to 25 u, under restraints that keep the channel whole, its back bonds free of anions, the anions apart and the film unpolarised. Then r²SCAN relaxed it for up to about eight steps at one k-point, with the channel's inner planes held, and lined up the two sides by the potentials at their atoms. The insulator's edges are medians over 6 cells of the glass alone, which PET-MAD quenched and r²SCAN relaxed. They are from PBE0 with 1/ε∞ of exact exchange, in one snapshot of PET-MAD's zero-point and 300 K vibrations. The channel's edges are HSE06's at r²SCAN's lattice, with the valence edge raised as spin–orbit coupling raises r²SCAN's. The code is our DFT code, but for the channel's lattice and spin–orbit shift and the glass's ε∞, which are VASP's.", "check_against_measurements": {"summary": "This method failed its check, against internal photoemission from one group on 12 channels and photoemission from seven groups on silicon. Between channels, a change in the insulator's conduction edge over the channel's valence edge was 0.68 eV off (root mean square), where 0.5 was allowed and predicting no change gives 0.70. A change of insulator was 0.69 eV off for electrons, against 0.64, and 0.87 for holes, against 0.92. Without silica, both were about twice as far off as predicting no change. Against internal photoemission, the conduction edges of insulators other than silica lay 0.5 eV too low on silicon, on average, and 0.5 eV too high on germanium. Barriers for holes were 0.7 eV too high on average, and Al₂O₃'s and HfO₂'s on silicon 0.9 to 2.3 eV too high. Nine of the alloy channels weren't compared, SiGe among them. The channel's gap, which the barrier for electrons subtracts, is unchecked, as are the density, the permittivity and the bonds.", "properties": {}}, "caveats": ["The potential feels no long-range field, and it sets where the ions near the interface end up, and so the interface's dipole. Melting eight pairs again in r²SCAN moved their mean barriers by up to 0.7 eV, and the standard errors leave that out.", "A stack has a gap if r²SCAN gives it over 0.3 eV at its one k-point. The others are averaged in, and the mean is unsound if they are the majority.", "By our own rule, a cell is partly crystallised if its cations' strongest Bragg peak is over half a perfect crystal's. Glassy ones have 0.15 to 0.4 of it, and some lie between.", "The hybrid's gaps of these glasses can miss those of real films by about 2 eV either way. Silica's is 9.9 eV against a measured 8.9 (Afanas'ev and Stesmans, 2000)."], "this_stack": {"electron_barrier_ev": 2.295, "hole_barrier_ev": 2.827, "r2scan_gap_at_one_k_point_ev": 1.151}, "mean_of_all_stacks": {"electron_barrier_ev": 1.904, "hole_barrier_ev": 3.216, "percent_with_a_gap": 100.0}, "partly_crystallised": false, "strongest_bragg_peak_of_the_cations": 0.2, "mean_atom_of_the_channel_faces": {"bonds_to_insulator_anions": 2.0, "bonds_to_insulator_cations": 0.0, "bonds_along_the_face": 0.0, "share_with_under_four_bonds": 0.0}, "largest_force_left_ev_angstrom": 0.045, "quench_ps": 13.8, "structure_from_learned_potential": {"lattice_angstrom": [[11.814, 0.0, 0.0], [0.0, 11.814, 0.0], [0.0, 0.0, 32.284]], "sites_fractional": [["Ga", 0.9941, 0.9529, 0.4692], ["Ga", 0.2755, 0.2918, 0.4639], ["Ga", 0.0015, 0.482, 0.4553], ["Ga", 0.2677, 0.7709, 0.4485], ["Ga", 0.4721, 0.9873, 0.4522], ["Ga", 0.7946, 0.2831, 0.4674], ["Ga", 0.5043, 0.4635, 0.4647], ["Ga", 0.7412, 0.7889, 0.4535], ["As", 0.136, 0.3801, 0.4112], ["Sb", 0.358, 0.1354, 0.4114], ["As", 0.1222, 0.8755, 0.4115], ["Sb", 0.3868, 0.6109, 0.415], ["As", 0.6401, 0.3692, 0.4161], ["Sb", 0.8895, 0.1203, 0.4221], ["As", 0.6148, 0.8873, 0.4078], ["Sb", 0.866, 0.6263, 0.4162], ["Ga", 0.0133, 0.2468, 0.3692], ["Ga", 0.2354, 0.0029, 0.3656], ["Ga", 0.0046, 0.7454, 0.3677], ["Ga", 0.2448, 0.5053, 0.3656], ["Ga", 0.5124, 0.2493, 0.3688], ["Ga", 0.7483, 0.0103, 0.3679], ["Ga", 0.508, 0.7447, 0.3662], ["Ga", 0.7401, 0.5001, 0.3676], ["As", 0.125, 0.125, 0.3202], ["Sb", 0.375, 0.375, 0.3202], ["As", 0.125, 0.625, 0.3202], ["Sb", 0.375, 0.875, 0.3202], ["As", 0.625, 0.125, 0.3202], ["Sb", 0.875, 0.375, 0.3202], ["As", 0.625, 0.625, 0.3202], ["Sb", 0.875, 0.875, 0.3202], ["Ga", 0.0087, 0.0, 0.2744], ["Ga", 0.2413, 0.25, 0.2744], ["Ga", 0.0087, 0.5, 0.2744], ["Ga", 0.2413, 0.75, 0.2744], ["Ga", 0.5087, 0.0, 0.2744], ["Ga", 0.7413, 0.25, 0.2744], ["Ga", 0.5087, 0.5, 0.2744], ["Ga", 0.7413, 0.75, 0.2744], ["As", 0.125, 0.375, 0.2287], ["Sb", 0.375, 0.125, 0.2287], ["As", 0.125, 0.875, 0.2287], ["Sb", 0.375, 0.625, 0.2287], ["As", 0.625, 0.375, 0.2287], ["Sb", 0.875, 0.125, 0.2287], ["As", 0.625, 0.875, 0.2287], ["Sb", 0.875, 0.625, 0.2287], ["Ga", 0.0087, 0.25, 0.183], ["Ga", 0.2413, 0.0, 0.183], ["Ga", 0.0087, 0.75, 0.183], ["Ga", 0.2413, 0.5, 0.183], ["Ga", 0.5087, 0.25, 0.183], ["Ga", 0.7413, 0.0, 0.183], ["Ga", 0.5087, 0.75, 0.183], ["Ga", 0.7413, 0.5, 0.183], ["As", 0.125, 0.125, 0.1372], ["Sb", 0.375, 0.375, 0.1372], ["As", 0.125, 0.625, 0.1372], ["Sb", 0.375, 0.875, 0.1372], ["As", 0.625, 0.125, 0.1372], ["Sb", 0.875, 0.375, 0.1372], ["As", 0.625, 0.625, 0.1372], ["Sb", 0.875, 0.875, 0.1372], ["Ga", 0.0035, 0.0046, 0.0885], ["Ga", 0.24, 0.2516, 0.0926], ["Ga", 0.0013, 0.5063, 0.093], ["Ga", 0.244, 0.7515, 0.0894], ["Ga", 0.4978, 0.0079, 0.09], ["Ga", 0.7496, 0.243, 0.0907], ["Ga", 0.5138, 0.4989, 0.0937], ["Ga", 0.7437, 0.7512, 0.0911], ["As", 0.1135, 0.3756, 0.0505], ["Sb", 0.37, 0.1437, 0.0406], ["As", 0.1321, 0.8895, 0.043], ["Sb", 0.377, 0.6126, 0.0465], ["As", 0.6465, 0.392, 0.0514], ["Sb", 0.871, 0.1222, 0.0381], ["As", 0.6172, 0.8699, 0.0473], ["Sb", 0.8936, 0.6431, 0.0418], ["Ga", 0.0174, 0.2586, 0.997], ["Ga", 0.2078, 0.0421, 0.9935], ["Ga", 0.0528, 0.7469, 0.9954], ["Ga", 0.2212, 0.4987, 0.0051], ["Ga", 0.5355, 0.2694, 0.0082], ["Ga", 0.6935, 0.0152, 0.0], ["Ga", 0.529, 0.7226, 0.0022], ["Ga", 0.7482, 0.5277, 0.0008], ["Zr", 0.5833, 0.4485, 0.6111], ["O", 0.6593, 0.1069, 0.8643], ["O", 0.5433, 0.1843, 0.6497], ["Hf", 0.3627, 0.622, 0.6128], ["O", 0.2416, 0.5775, 0.5738], ["O", 0.2393, 0.4894, 0.7543], ["O", 0.4175, 0.3415, 0.4869], ["O", 0.7938, 0.2317, 0.7076], ["O", 0.775, 0.1967, 0.6285], ["O", 0.8209, 0.9839, 0.5699], ["Zr", 0.6094, 0.3756, 0.8275], ["O", 0.6052, 0.9542, 0.6498], ["Zr", 0.3033, 0.8325, 0.8363], ["Zr", 0.576, 0.4932, 0.7144], ["Zr", 0.5527, 0.7961, 0.6774], ["O", 0.962, 0.057, 0.8666], ["Zr", 0.3118, 0.2886, 0.8306], ["O", 0.1658, 0.9229, 0.8168], ["O", 0.7661, 0.4794, 0.9448], ["O", 0.8164, 0.1563, 0.9188], ["Zr", 0.4919, 0.068, 0.843], ["O", 0.8294, 0.4606, 0.712], ["O", 0.7427, 0.2798, 0.8074], ["O", 0.1406, 0.901, 0.641], ["O", 0.7637, 0.4649, 0.6094], ["O", 0.1476, 0.3222, 0.5882], ["O", 0.4297, 0.5832, 0.7268], ["O", 0.0755, 0.6696, 0.7155], ["O", 0.2295, 0.0139, 0.5452], ["O", 0.9541, 0.2869, 0.7692], ["O", 0.0097, 0.7574, 0.9418], ["O", 0.4452, 0.7906, 0.9592], ["O", 0.441, 0.9303, 0.572], ["O", 0.6841, 0.7959, 0.5076], ["Zr", 0.6926, 0.1018, 0.6793], ["Hf", 0.1515, 0.4036, 0.9028], ["O", 0.8088, 0.4764, 0.8349], ["O", 0.3056, 0.9859, 0.9562], ["O", 0.3185, 0.1186, 0.8335], ["O", 0.4076, 0.4522, 0.8125], ["O", 0.5615, 0.5033, 0.8704], ["O", 0.9947, 0.513, 0.5707], ["O", 0.9689, 0.3799, 0.6501], ["O", 0.9202, 0.6226, 0.6531], ["O", 0.9576, 0.8649, 0.7627], ["O", 0.0244, 0.7748, 0.8468], ["Zr", 0.9322, 0.1335, 0.7364], ["O", 0.2762, 0.2839, 0.6674], ["O", 0.8083, 0.0146, 0.7157], ["O", 0.4333, 0.5725, 0.9305], ["Zr", 0.285, 0.9011, 0.6696], ["Hf", 0.8429, 0.8385, 0.5405], ["O", 0.8148, 0.8691, 0.8231], ["Zr", 0.1085, 0.3822, 0.7737], ["O", 0.8456, 0.0682, 0.7936], ["O", 0.2368, 0.7282, 0.7859], ["O", 0.1459, 0.2367, 0.8887], ["Zr", 0.5356, 0.2185, 0.5277], ["Zr", 0.978, 0.9328, 0.8216], ["O", 0.6222, 0.9821, 0.9504], ["Zr", 0.6474, 0.1793, 0.9237], ["O", 0.0579, 0.0698, 0.7754], ["Zr", 0.0355, 0.3686, 0.5411], ["Zr", 0.9924, 0.5293, 0.6976], ["O", 0.0884, 0.1271, 0.9702], ["O", 0.5782, 0.5548, 0.5021], ["O", 0.0067, 0.9438, 0.5271], ["Zr", 0.0729, 0.6865, 0.8924], ["O", 0.6168, 0.1198, 0.5714], ["Zr", 0.2277, 0.06, 0.7783], ["Zr", 0.8124, 0.157, 0.8461], ["O", 0.1966, 0.8048, 0.572], ["O", 0.5473, 0.6092, 0.5972], ["O", 0.6497, 0.4569, 0.7706], ["O", 0.3983, 0.775, 0.6418], ["O", 0.1206, 0.4021, 0.7023], ["Hf", 0.8058, 0.3491, 0.6604], ["O", 0.1808, 0.2635, 0.5101], ["Zr", 0.2991, 0.4545, 0.6913], ["Zr", 0.8593, 0.4245, 0.8896], ["O", 0.4834, 0.1163, 0.9064], ["O", 0.3599, 0.0944, 0.7372], ["O", 0.4296, 0.4773, 0.642], ["Zr", 0.3284, 0.8559, 0.5358], ["O", 0.9815, 0.5021, 0.7664], ["O", 0.4455, 0.3603, 0.7162], ["O", 0.6378, 0.3939, 0.6696], ["Zr", 0.1057, 0.2685, 0.6501], ["O", 0.5116, 0.0854, 0.4925], ["O", 0.9168, 0.3736, 0.4858], ["Zr", 0.1068, 0.7965, 0.75], ["O", 0.5712, 0.1126, 0.7224], ["Zr", 0.3862, 0.5272, 0.8705], ["O", 0.3266, 0.3728, 0.886], ["Zr", 0.495, 0.05, 0.6079], ["O", 0.2123, 0.4178, 0.9589], ["Zr", 0.7547, 0.9278, 0.7718], ["O", 0.6021, 0.9959, 0.7979], ["O", 0.9687, 0.7341, 0.5628], ["O", 0.3842, 0.9431, 0.797], ["O", 0.4935, 0.2495, 0.8285], ["Zr", 0.7902, 0.1511, 0.5673], ["O", 0.2036, 0.9207, 0.7268], ["O", 0.389, 0.6753, 0.8364], ["Hf", 0.8699, 0.5993, 0.5977], ["O", 0.9254, 0.2836, 0.8668], ["Hf", 0.0068, 0.172, 0.911], ["O", 0.4229, 0.717, 0.5476], ["O", 0.2534, 0.5878, 0.6601], ["O", 0.3718, 0.8778, 0.4736], ["O", 0.4219, 0.8519, 0.7127], ["Hf", 0.1214, 0.6485, 0.5428], ["O", 0.6168, 0.6437, 0.6876], ["O", 0.7172, 0.2301, 0.5137], ["O", 0.9896, 0.3233, 0.9447], ["O", 0.0906, 0.5168, 0.5011], ["O", 0.4343, 0.9155, 0.8736], ["O", 0.5422, 0.3311, 0.9543], ["O", 0.7519, 0.7091, 0.5738], ["Zr", 0.5933, 0.476, 0.931], ["O", 0.2051, 0.7368, 0.4987], ["O", 0.1265, 0.115, 0.6059], ["O", 0.2261, 0.5781, 0.8959], ["O", 0.6174, 0.6038, 0.9808], ["O", 0.3625, 0.0441, 0.6531], ["Zr", 0.5862, 0.6795, 0.5404], ["O", 0.1665, 0.4088, 0.8319], ["O", 0.0357, 0.1609, 0.6894], ["O", 0.2177, 0.2442, 0.7782], ["Hf", 0.8329, 0.4116, 0.774], ["O", 0.6305, 0.8635, 0.7315], ["O", 0.2378, 0.7875, 0.8969], ["Zr", 0.3104, 0.692, 0.941], ["Zr", 0.346, 0.595, 0.7782], ["O", 0.5556, 0.3595, 0.5635], ["Zr", 0.4212, 0.202, 0.6918], ["O", 0.6432, 0.165, 0.9905], ["O", 0.6827, 0.3358, 0.8895], ["Zr", 0.1053, 0.9495, 0.5817], ["O", 0.3987, 0.1782, 0.5706], ["O", 0.8698, 0.856, 0.4772], ["O", 0.0081, 0.5182, 0.8947], ["Zr", 0.4931, 0.9737, 0.7483], ["Hf", 0.2331, 0.1821, 0.5626], ["O", 0.9291, 0.2465, 0.5582], ["Zr", 0.4552, 0.9602, 0.9328], ["O", 0.185, 0.6529, 0.9827]]}, "structure_after_r2scan": {"lattice_angstrom": [[11.814, 0.0, 0.0], [0.0, 11.814, 0.0], [0.0, 0.0, 32.284]], "sites_fractional": [["Ga", 0.9933, 0.9478, 0.4679], ["Ga", 0.2736, 0.2862, 0.4632], ["Ga", 1.0, 0.4751, 0.4544], ["Ga", 0.2631, 0.7681, 0.446], ["Ga", 0.4663, 0.9852, 0.4507], ["Ga", 0.7904, 0.2784, 0.4672], ["Ga", 0.5035, 0.4562, 0.4629], ["Ga", 0.7446, 0.7825, 0.4499], ["As", 0.136, 0.3768, 0.4105], ["Sb", 0.3578, 0.1349, 0.4097], ["As", 0.1186, 0.8728, 0.4094], ["Sb", 0.3871, 0.6094, 0.4153], ["As", 0.6393, 0.364, 0.4145], ["Sb", 0.8885, 0.1175, 0.4221], ["As", 0.6131, 0.8851, 0.4075], ["Sb", 0.8675, 0.6207, 0.4151], ["Ga", 0.0118, 0.2441, 0.3692], ["Ga", 0.234, 0.0013, 0.3651], ["Ga", 0.0024, 0.7425, 0.3666], ["Ga", 0.2451, 0.5049, 0.3656], ["Ga", 0.512, 0.2485, 0.3677], ["Ga", 0.7468, 0.0091, 0.3682], ["Ga", 0.5072, 0.7429, 0.3661], ["Ga", 0.7381, 0.4975, 0.367], ["As", 0.125, 0.125, 0.3202], ["Sb", 0.375, 0.375, 0.3202], ["As", 0.125, 0.625, 0.3202], ["Sb", 0.375, 0.875, 0.3202], ["As", 0.625, 0.125, 0.3202], ["Sb", 0.875, 0.375, 0.3202], ["As", 0.625, 0.625, 0.3202], ["Sb", 0.875, 0.875, 0.3202], ["Ga", 0.0087, 0.0, 0.2744], ["Ga", 0.2413, 0.25, 0.2744], ["Ga", 0.0087, 0.5, 0.2744], ["Ga", 0.2413, 0.75, 0.2744], ["Ga", 0.5087, 0.0, 0.2744], ["Ga", 0.7413, 0.25, 0.2744], ["Ga", 0.5087, 0.5, 0.2744], ["Ga", 0.7413, 0.75, 0.2744], ["As", 0.125, 0.375, 0.2287], ["Sb", 0.375, 0.125, 0.2287], ["As", 0.125, 0.875, 0.2287], ["Sb", 0.375, 0.625, 0.2287], ["As", 0.625, 0.375, 0.2287], ["Sb", 0.875, 0.125, 0.2287], ["As", 0.625, 0.875, 0.2287], ["Sb", 0.875, 0.625, 0.2287], ["Ga", 0.0087, 0.25, 0.183], ["Ga", 0.2413, 0.0, 0.183], ["Ga", 0.0087, 0.75, 0.183], ["Ga", 0.2413, 0.5, 0.183], ["Ga", 0.5087, 0.25, 0.183], ["Ga", 0.7413, 0.0, 0.183], ["Ga", 0.5087, 0.75, 0.183], ["Ga", 0.7413, 0.5, 0.183], ["As", 0.125, 0.125, 0.1372], ["Sb", 0.375, 0.375, 0.1372], ["As", 0.125, 0.625, 0.1372], ["Sb", 0.375, 0.875, 0.1372], ["As", 0.625, 0.125, 0.1372], ["Sb", 0.875, 0.375, 0.1372], ["As", 0.625, 0.625, 0.1372], ["Sb", 0.875, 0.875, 0.1372], ["Ga", 0.0033, 0.0041, 0.0882], ["Ga", 0.2405, 0.25, 0.0924], ["Ga", 0.0012, 0.5051, 0.0925], ["Ga", 0.2431, 0.7516, 0.0894], ["Ga", 0.4978, 0.0056, 0.0893], ["Ga", 0.7492, 0.2428, 0.0902], ["Ga", 0.5138, 0.4986, 0.0935], ["Ga", 0.7434, 0.7503, 0.0907], ["As", 0.111, 0.3703, 0.0501], ["Sb", 0.3671, 0.1396, 0.0394], ["As", 0.13, 0.8865, 0.0423], ["Sb", 0.375, 0.6109, 0.0464], ["As", 0.6441, 0.3898, 0.0499], ["Sb", 0.8692, 0.1201, 0.0367], ["As", 0.6152, 0.8654, 0.0457], ["Sb", 0.8892, 0.6378, 0.0407], ["Ga", 0.018, 0.2532, 0.9951], ["Ga", 0.2059, 0.0363, 0.9924], ["Ga", 0.0464, 0.7432, 0.9954], ["Ga", 0.2192, 0.495, 0.0058], ["Ga", 0.5316, 0.2655, 0.0074], ["Ga", 0.6909, 0.0119, 0.9989], ["Ga", 0.525, 0.7176, 0.0006], ["Ga", 0.744, 0.5229, 0.9984], ["Zr", 0.5754, 0.4498, 0.6109], ["O", 0.651, 0.0965, 0.8637], ["O", 0.5365, 0.1692, 0.6488], ["Hf", 0.344, 0.6036, 0.6192], ["O", 0.2455, 0.5746, 0.5717], ["O", 0.2236, 0.4748, 0.7547], ["O", 0.4173, 0.334, 0.4855], ["O", 0.781, 0.2217, 0.7063], ["O", 0.7691, 0.1853, 0.6273], ["O", 0.8143, 0.9744, 0.566], ["Zr", 0.5957, 0.3638, 0.8259], ["O", 0.5966, 0.9403, 0.6487], ["Zr", 0.2927, 0.8208, 0.8366], ["Zr", 0.5572, 0.4764, 0.7122], ["Zr", 0.544, 0.7851, 0.6773], ["O", 0.9552, 0.0501, 0.8653], ["Zr", 0.2925, 0.2713, 0.8351], ["O", 0.1527, 0.9084, 0.8151], ["O", 0.7589, 0.473, 0.9423], ["O", 0.8103, 0.1501, 0.9173], ["Zr", 0.4836, 0.0581, 0.8432], ["O", 0.8262, 0.4485, 0.7095], ["O", 0.73, 0.2686, 0.806], ["O", 0.1372, 0.8859, 0.6385], ["O", 0.7558, 0.4607, 0.6089], ["O", 0.1402, 0.31, 0.5874], ["O", 0.4115, 0.5657, 0.7268], ["O", 0.0643, 0.6594, 0.7172], ["O", 0.225, 0.0074, 0.5428], ["O", 0.9406, 0.2732, 0.7689], ["O", 0.0022, 0.7534, 0.9418], ["O", 0.441, 0.7832, 0.9573], ["O", 0.4318, 0.9117, 0.5736], ["O", 0.692, 0.7788, 0.504], ["Zr", 0.6829, 0.0934, 0.6787], ["Hf", 0.1406, 0.3976, 0.9043], ["O", 0.7975, 0.466, 0.8323], ["O", 0.2968, 0.9738, 0.9541], ["O", 0.3071, 0.1012, 0.834], ["O", 0.3918, 0.4412, 0.8129], ["O", 0.5504, 0.4911, 0.8695], ["O", 0.9904, 0.502, 0.5692], ["O", 0.9616, 0.3662, 0.6474], ["O", 0.9214, 0.61, 0.6515], ["O", 0.9406, 0.8554, 0.7633], ["O", 0.0116, 0.7639, 0.8471], ["Zr", 0.9205, 0.1206, 0.7362], ["O", 0.266, 0.2668, 0.667], ["O", 0.7948, 0.004, 0.716], ["O", 0.4245, 0.5643, 0.9302], ["Zr", 0.2751, 0.8917, 0.6701], ["Hf", 0.8407, 0.828, 0.5379], ["O", 0.8019, 0.8602, 0.8249], ["Zr", 0.0948, 0.3679, 0.7755], ["O", 0.8349, 0.0567, 0.7938], ["O", 0.223, 0.7147, 0.7869], ["O", 0.1424, 0.2283, 0.8854], ["Zr", 0.5296, 0.2132, 0.5272], ["Zr", 0.9641, 0.9205, 0.8228], ["O", 0.6166, 0.9808, 0.9493], ["Zr", 0.6399, 0.171, 0.9233], ["O", 0.0482, 0.0581, 0.7732], ["Zr", 0.0313, 0.3583, 0.54], ["Zr", 0.9897, 0.5166, 0.6968], ["O", 0.086, 0.1212, 0.9681], ["O", 0.5889, 0.5346, 0.5004], ["O", 0.005, 0.9326, 0.5256], ["Zr", 0.0627, 0.6779, 0.8931], ["O", 0.6107, 0.1079, 0.5697], ["Zr", 0.2171, 0.0474, 0.7785], ["Zr", 0.8033, 0.1499, 0.8457], ["O", 0.1953, 0.7964, 0.5683], ["O", 0.5154, 0.6012, 0.5909], ["O", 0.6363, 0.4421, 0.7678], ["O", 0.3811, 0.758, 0.6437], ["O", 0.1075, 0.379, 0.7037], ["Hf", 0.798, 0.3396, 0.6586], ["O", 0.1795, 0.2557, 0.5091], ["Zr", 0.2853, 0.4308, 0.6944], ["Zr", 0.8482, 0.4171, 0.8873], ["O", 0.4751, 0.1087, 0.9058], ["O", 0.3456, 0.0769, 0.7358], ["O", 0.4243, 0.468, 0.6469], ["Zr", 0.3259, 0.8489, 0.5318], ["O", 0.9708, 0.4879, 0.7658], ["O", 0.4344, 0.3404, 0.7161], ["O", 0.6293, 0.3827, 0.6679], ["Zr", 0.0947, 0.2527, 0.6493], ["O", 0.5058, 0.0803, 0.492], ["O", 0.9133, 0.3685, 0.4842], ["Zr", 0.0929, 0.7863, 0.752], ["O", 0.5578, 0.0979, 0.7213], ["Zr", 0.3753, 0.5168, 0.8705], ["O", 0.3155, 0.3651, 0.8876], ["Zr", 0.4894, 0.037, 0.606], ["O", 0.2048, 0.4139, 0.9595], ["Zr", 0.7453, 0.9142, 0.7722], ["O", 0.5921, 0.9851, 0.7973], ["O", 0.9665, 0.7218, 0.5598], ["O", 0.3727, 0.9282, 0.7962], ["O", 0.4786, 0.2386, 0.8289], ["Zr", 0.7835, 0.141, 0.5659], ["O", 0.1895, 0.905, 0.7261], ["O", 0.3778, 0.6651, 0.8362], ["Hf", 0.8677, 0.5907, 0.5963], ["O", 0.919, 0.2762, 0.8655], ["Hf", 0.0027, 0.1639, 0.909], ["O", 0.4404, 0.7278, 0.5224], ["O", 0.2259, 0.5544, 0.6602], ["O", 0.3507, 0.8887, 0.4692], ["O", 0.4128, 0.8408, 0.7122], ["Hf", 0.1203, 0.6409, 0.5405], ["O", 0.5972, 0.6266, 0.6829], ["O", 0.7094, 0.2253, 0.5126], ["O", 0.9918, 0.3169, 0.9421], ["O", 0.0903, 0.5069, 0.4999], ["O", 0.4272, 0.9064, 0.8734], ["O", 0.5371, 0.324, 0.9528], ["O", 0.7486, 0.7003, 0.573], ["Zr", 0.5845, 0.4705, 0.9304], ["O", 0.1974, 0.7282, 0.4952], ["O", 0.1219, 0.1032, 0.6049], ["O", 0.2152, 0.5692, 0.896], ["O", 0.6129, 0.5991, 0.9784], ["O", 0.3555, 0.0327, 0.6514], ["Zr", 0.5864, 0.6666, 0.5359], ["O", 0.1538, 0.3988, 0.8328], ["O", 0.0186, 0.1453, 0.6871], ["O", 0.2065, 0.2305, 0.7803], ["Hf", 0.8204, 0.3994, 0.7718], ["O", 0.6199, 0.8467, 0.7318], ["O", 0.2276, 0.7784, 0.8965], ["Zr", 0.3035, 0.6853, 0.941], ["Zr", 0.3307, 0.5814, 0.7787], ["O", 0.5501, 0.3488, 0.5668], ["Zr", 0.4118, 0.1825, 0.6905], ["O", 0.6405, 0.1618, 0.9897], ["O", 0.6765, 0.3246, 0.8869], ["Zr", 0.1029, 0.9394, 0.5797], ["O", 0.3938, 0.1661, 0.5692], ["O", 0.8703, 0.8516, 0.4743], ["O", 0.9968, 0.511, 0.8943], ["Zr", 0.4823, 0.9603, 0.7487], ["Hf", 0.2285, 0.1724, 0.5617], ["O", 0.923, 0.2353, 0.555], ["Zr", 0.4489, 0.9524, 0.9325], ["O", 0.1785, 0.6487, 0.9824]]}, "definitions": "The barrier for holes is the channel's valence edge less the insulator's, and that for electrons is the insulator's conduction edge less the channel's. By our own rule, the glass's valence edge passes over one filled level for every 20 anions, which in oxides usually puts it 0.2 to 0.7 eV under the highest, and with nitrogen can put it further. Its conduction edge passes over up to as many empty levels that are spread over fewer than ten atoms.", "run_times": ["r²SCAN and HSE06 on the channel's crystal in our DFT code (8 atoms): 91 s on 16 vCPUs (AMD EPYC).", "melt, quench and vibrations of the glass with PET-MAD, 6 runs (105 atoms): 776 to 2,480 s each on 4 vCPUs (AMD EPYC, Intel Xeon).", "r²SCAN relaxation of the glass in our DFT code, 6 runs (105 atoms): 126 to 591 s each on 16 vCPUs (AMD EPYC, Intel Xeon).", "levels of the glass in our DFT code, once with HSE06 and twice with dielectric-dependent PBE0, 6 runs (105 atoms): 230 to 538 s each on 16 vCPUs (AMD EPYC, Intel Xeon).", "melt and quench of the insulator on the channel with PET-MAD, 10 runs (235 atoms): 645 to 1,316 s each on 16 vCPUs (AMD EPYC, Intel Xeon).", "r²SCAN relaxation of the stack in our DFT code, 10 runs (235 atoms): 306 to 740 s each on 16 vCPUs (AMD EPYC, Intel Xeon)."]}